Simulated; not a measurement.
{"formula": "CoP3", "space_group": "Im-3", "property": "the elastic constants, and the bulk, shear and Young's moduli, in a hybrid", "method": {"name": "small strains in a hybrid, starting from the crystal as relaxed in r²SCAN0", "program": "dft", "run_in": "r²SCAN0", "as_run": ["The DFT code strained the relaxed crystal in r²SCAN0. Its stresses are corrected for a coarse k-mesh by runs of r²SCAN. r²SCAN has next to no gap there, so that correction is rough. With unscreened exchange a metal's shear constants may be further off."], "in_general": "The crystal is strained slightly along each independent direction, in the hybrid that relaxed it and its own magnetic order. Each cell's atoms are relaxed on a coarse k-mesh, and r²SCAN's change of stress on a fine one corrects for that, except in a magnetic or correlated insulator, or where a strain nearly closes r²SCAN's gap. The moduli are Hill's means at 0 K. The DFT code relaxes the crystal and each strained cell's atoms, and gives the stresses. Our own scripts combine them and fit the constants."}, "caution": "Some of these results are doubtful; see the notes after them.", "structure": {"cell": {"a": 7.647}, "sites": [["Co", "8c", 0.25, 0.25, 0.25], ["P", "24g", 0, 0.1447, 0.3491]], "relaxed_in": "r²SCAN0", "starting_structure": "a measured one from the Crystallography Open Database"}, "values": {"bulk_modulus_in_GPa": 160, "shear_modulus_in_GPa": 143, "Young's_modulus_in_GPa": 330}, "notes_on_the_results": {"notes": ["The DFT code strained the relaxed crystal in r²SCAN0. Its stresses are corrected for a coarse k-mesh by runs of r²SCAN. r²SCAN has next to no gap there, so that correction is rough. With unscreened exchange a metal's shear constants may be further off.", "Elastic constants in GPa (atoms relaxed under strains of about 2%): C₁₁ = 363, C₁₂ = 58.3, C₄₄ = 136.", "A polycrystal, by Hill's mean: bulk modulus 160 GPa, shear modulus 143 GPa, Young's modulus 330 GPa, Poisson's ratio 0.16.", "With 125 k-points on the coarse mesh in place of 64, the bulk and shear moduli are 160 and 143 GPa, and single strains' stiffnesses move by up to 1%.", "Held at the hybrid's lattice and not its own, and with its atoms relaxed, r²SCAN gives a bulk modulus of 170 GPa and a shear modulus of 135 GPa."], "on_the_method": {"caveats": ["With 125 k-points on the coarse mesh in place of 64, the bulk and shear moduli are 160 and 143 GPa, and single strains' stiffnesses move by up to 1%."]}}, "run_times": {"this_calculation": ["r²SCAN relaxation in a fixed cell for the elastic constants, 3 runs (16 atoms, 9×9×9 k-mesh): from 17 s (3 steps) to 3.8 min (5 steps) on 16 vCPUs, summing to 7.8 min.", "r²SCAN0 relaxation in a fixed cell for the elastic constants, 2 runs (16 atoms, 4×4×4 k-mesh, 4 steps): 4.1 to 5.2 min each on 16 vCPUs.", "r²SCAN single point for the elastic constants, 4 runs (16 atoms): from 8 s (5×5×5 k-mesh) to 12 s (4×4×4 k-mesh) on 4 vCPUs, summing to 41 s.", "r²SCAN single point for the elastic constants, 2 runs (16 atoms, 9×9×9 k-mesh): 28 to 29 s each on 16 vCPUs (Intel Xeon).", "r²SCAN0 single point for the elastic constants, 2 runs (16 atoms, 5×5×5 k-mesh): 2.7 to 4.8 min each on 16 vCPUs.", "Together these used 6.9 vCPU-hours."]}}